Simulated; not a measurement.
{"formula": "RbKFeBr4", "space_group": "P-1", "property": "effective masses", "method": {"name": "r²SCAN+U+rVV10 without spin–orbit coupling or phonons, as the bare bands' conductivity masses, averaged over each edge's carriers at 300 K", "program": "The DFT code and BoltzTraP2 26.3.1"}, "notes": ["A carrier's mass is the harmonic mean over directions.", "The distance to the next band is the least at one k-point, among the states within 0.1 eV of the edge.", "The moments are held in their order, which a real crystal may have lost at 300 K. Another order, even of nearly the same energy, can halve or double a heavy mass.", "Values are capped at 50 mₑ. A heavier mass is only rough, and the interpolation's noise can make it far too light.", "These masses can depend strongly on the U, and with the same U two codes differed by a quarter in one of our tests. Real carriers in such a crystal may hop as small polarons, which are left out.", "The remaining notes are on the crystal's structure and ground state.", "In our tests on five chlorides and bromides, the gap in r²SCAN with a U was up to 1.5 eV too narrow.", "r²SCAN+U+rVV10 can choose the wrong magnetic order, or give one to a crystal that really has none.", "With a U, an order of the d orbitals can distort a crystal far more than it really does."], "caution": "Some of these results are doubtful; see the notes after them.", "values": {"electron_mass_mₑ": "over 50", "electron_masses_by_direction_mₑ": {"at 17° from [1−10]": "over 50", "at 2° from [011]": "over 50", "at 23° from [11−1]": "over 50"}, "electron_density_of_states_mass_mₑ": 26, "effective_density_of_conduction_states_at_300_K_per_cm3": 3.4e+21, "distance_to_the_next_conduction_band_of_its_spin_eV": 0.0, "hole_mass_mₑ": 47, "hole_masses_by_direction_mₑ": {"at 3° from b": 19, "at 7° from a": "over 50", "at 5° from the normal to the ab plane": "over 50"}, "hole_density_of_states_mass_mₑ": 17, "effective_density_of_valence_states_at_300_K_per_cm3": 1.7e+21, "distance_to_the_next_valence_band_of_its_spin_eV": 0.0}, "structure": {"cell": {"a": 7.242, "b": 7.413, "c": 9.331, "alpha": 89.51, "beta": 71.02, "gamma": 88.42}, "sites": [["Rb", "2i", 0.233, 0.2425, 0.0686], ["K", "2i", 0.2821, 0.2721, 0.5512], ["Fe", "2i", 0.2784, 0.7511, 0.3046], ["Br", "2i", 0.0896, 0.7554, 0.1302], ["Br", "2i", 0.0953, 0.7398, 0.5755], ["Br", "2i", 0.4882, 0.5073, 0.7634], ["Br", "2i", 0.4959, 0.9966, 0.7402]], "relaxed_in": "r²SCAN+U+rVV10 (U = 2.5 eV on Fe)", "starting_structure": "a calculated one from the Alexandria database"}, "ground_state": {"method": "r²SCAN+U+rVV10", "program": "dft", "energy_above_hull_meV_per_atom": 21, "magnetic_order": "antiferromagnetic"}, "notes_on_the_results": {"notes": ["Electrons: 600 mₑ at 17° from [1−10], 890 at 2° from [011] and 2800 at 23° from [11−1], with a harmonic mean of 960. Their density-of-states mass, with all bands and valleys, is 26.1 mₑ. Two bands of one spin meet at the edge, to within 5 meV.", "Holes: 18.9 mₑ at 3° from b, 140 at 7° from a and 280 at 5° from the normal to the ab plane, with a harmonic mean of 47.3. Their density-of-states mass, with all bands and valleys, is 16.9 mₑ. At the edge's own wavevector, the next band of its spin lies 0.03 eV lower. Among the states within 0.1 eV of the edge, that vertical distance falls to zero.", "The magnetic cell is twice as large as the crystal's primitive cell. That folds the bands, so the next band can be the same one, brought from another wavevector.", "The interpolation failed our checks on a uniform k-mesh of 72 points, so these masses are from one of 175, with any finer points near the band edges.", "The remaining notes are on the crystal's structure and ground state.", "The crystal's relaxation began in space group P2_1/m with 14 atoms in the primitive cell, and didn't keep that symmetry."], "on_the_method": {"known_error": "We have no test on magnets or on bands as narrow as its electrons' and holes', whose masses depend strongly on the functional and the U, and whose real carriers often hop as small polarons."}}, "run_times": {"this_property": ["r²SCAN+U+rVV10 single point with band energies, 11 runs (28 atoms, 48 k-points, spin-polarised): from 37 s (bands at 1 k-point) to 8.2 min (bands at 320 k-points) on 16 vCPUs, summing to 32 min.", "BoltzTraP2, band interpolation and Boltzmann transport, 2 runs (28 atoms, 16 bands): 4 s (37 irreducible k-points) and 5 s (412 irreducible k-points) on 4 vCPUs (AMD EPYC).", "Together these used 8.7 vCPU-hours."]}}